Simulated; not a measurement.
{"material": "amorphous SiO₂/largely crystalline HfO₂ with an oxide layer of 75% Sr and 25% Al", "family": "dipole layers between amorphous silica and largely crystalline hafnia", "design": {"dopant": "Al", "codopant": "Sr", "share": 75}, "added_cations_1e14_per_cm2": {"Al": 1.81, "Sr": 5.44}, "method": "Learned potentials made this structure. NEP89 quenched the two films, and PET-MAD relaxed them, and then, with every mass set to 25 u, melted the middle of the stack at 5000 K, held it at 3200 K for 4.5 ps, cooled it to 1400 K in 9 ps and then to 100 K, and relaxed it. r²SCAN at 500 eV (PAW, Γ point, dipole correction) then relaxed it for up to 12 steps, towards 0.12 eV/Å. Atoms tagged 0 stayed where the potentials put them, and those tagged 2 moved as one body. The undoped stacks' and crystalline oxides' values were calculated beforehand in the DFT code, with the same PAW files. A threshold shift is the vacuum step of a blank, which is the same stack with a layer of HfO₂, less this stack's.", "check_against_measurements": "This method missed its check: for six elements, differences between mean shifts were 0.32 V off, where 0.25 was allowed and predicting no change gives 0.44. That supports a large change's direction, and not its size. The other quantities are unchecked. Measured with Al alone, in other stacks: +40 mV for each 10¹⁴/cm² (Suarez-Segovia et al., IEEE Electron Device Letters), and +0.12 V for 0.56 nm of its oxide (Zheng et al., IEEE Transactions on Electron Devices, 2022). Measured with Sr alone, in other stacks: the most negative of five caps of unknown dose (Kirsch et al., Applied Physics Letters, 2008), whose shifts were 0.25 to 0.6 V in size (Sivasubramani et al., VLSI Symposium 2007).", "limits": "There is no silicon channel, gate metal or fixed charge, and the layer was put at the interface by hand. The potentials have no explicit long-range electrostatics. PET-MAD's energies favour large dipoles more than r²SCAN's do, so it probably exaggerates differences between layers. The slab's free faces can set its gap. The melt's height is fixed by an assumed volume for each oxide, which the added thickness mostly repeats.", "note": "This is one small glass. Its step scatters from glass to glass by 0.6 to 1.2 V, depending on the layer, so only the mean of many is a prediction. A state's shares are as the DFT code divides it among the atoms, and another division would give other shares.", "zero_of_the_shifts": "The blank only adds HfO₂ to HfO₂, which should shift nothing, yet its vacuum step lies 0.26 ± 0.05 V from that of the stack with no layer, for an unknown cause. So the zero of these shifts is unsure by about that much, and those from the blank were mostly more negative than the measured ones.", "threshold_shift_of_all_cells_V": {"mean": -0.864, "standard_error": 0.083, "cells": 128, "mean_from_the_stack_with_no_layer": -0.599}, "r2SCAN": {"vacuum_step_hafnia_less_silica_eV": -0.66, "slab_gap_eV": 4.219, "highest_filled_state_shares": {"Si": 0.01, "O": 0.95, "Hf": 0.01, "Sr": 0.01, "Al": 0.02}, "lowest_empty_state_shares": {"Si": 0.0, "O": 0.4, "Hf": 0.6, "Sr": 0.0, "Al": 0.0}, "threshold_shift_V": -0.883, "largest_force_left_eV_per_angstrom": 0.077, "dopants": {"Al": {"effective_coordination_number": 4.19, "oxygen_bond_angstrom": 1.799, "share_of_its_oxygens_on_Si": 0.0, "share_of_its_oxygens_on_Hf": 0.88}, "Sr": {"effective_coordination_number": 5.11, "oxygen_bond_angstrom": 2.538, "share_of_its_oxygens_on_Si": 0.58, "share_of_its_oxygens_on_Hf": 0.58}}, "Si_O_Si_bridges": 42, "oxygens_on_one_Si": 12, "O_O_bonds": 0}, "structure_from_the_learned_potentials": {"cell_angstrom": [10.5, 10.5, 29.0], "elements": "Si O Si Si Si O O O O Si O O Si O O O O O Si O O Si O O Si Si O Si O Si O O O O Si O O Si O Si O O O Si Si O Si Si Si O Si O O O Si O O O O O O O O Si O O O O O Si O O Hf O Hf O O O O O O Hf O O O Hf Hf O Hf O O Hf Hf Hf O O Hf O Hf O O Hf Hf Hf O Hf O O O Hf O O Hf Hf Hf O O O O O O Hf O O Hf O O O O O O O O O O Hf O O Hf Hf O O O O Sr O Sr Sr Sr O Al O Al O O O O Sr O Sr O", "tags": "00001001110001000001110011011001110110111000011011000011100110111100100022121212221221212222211121112112212222112212212112211122222111111211111111111111111111111", "positions_angstrom": [[8.664, 9.329, 6.325], [10.185, 8.838, 6.264], [7.684, 6.596, 6.178], [7.259, 2.282, 8.604], [9.503, 8.167, 10.897], [2.057, 10.131, 6.246], [5.978, 1.662, 7.81], [5.448, 3.914, 13.05], [5.27, 8.72, 12.889], [1.736, 1.729, 9.049], [9.453, 3.037, 5.331], [3.985, 9.291, 7.721], [4.941, 5.082, 6.351], [0.256, 1.065, 9.16], [10.035, 4.465, 7.58], [1.264, 8.725, 8.31], [8.048, 9.364, 7.845], [1.68, 3.224, 8.378], [7.469, 8.053, 8.645], [3.436, 10.496, 12.427], [3.227, 7.581, 9.528], [2.037, 9.667, 12.532], [6.226, 5.941, 5.835], [8.746, 0.332, 5.715], [5.246, 4.492, 9.363], [4.598, 4.94, 12.189], [8.416, 2.32, 7.489], [9.55, 0.877, 10.312], [3.898, 3.632, 9.594], [5.539, 1.998, 6.265], [4.389, 0.881, 5.994], [10.01, 7.424, 17.272], [0.325, 7.377, 10.19], [8.093, 1.436, 9.765], [3.386, 0.126, 7.036], [2.115, 2.145, 10.595], [1.223, 4.726, 10.136], [2.026, 5.938, 6.199], [9.565, 9.797, 10.683], [4.971, 9.973, 11.9], [6.647, 3.65, 9.246], [6.88, 1.986, 5.342], [7.811, 8.13, 5.577], [4.512, 8.522, 9.023], [0.859, 4.606, 8.494], [9.906, 1.728, 11.659], [0.045, 1.555, 13.194], [1.22, 8.806, 6.688], [2.538, 3.719, 10.483], [5.308, 5.365, 10.746], [9.922, 4.499, 5.952], [8.8, 5.603, 5.556], [1.813, 5.718, 7.8], [5.887, 7.891, 8.504], [9.578, 5.934, 16.511], [1.148, 2.608, 13.753], [5.849, 0.762, 12.135], [4.932, 5.23, 7.955], [3.539, 5.602, 5.733], [1.811, 9.214, 10.986], [0.862, 0.1, 13.117], [0.9, 5.006, 5.435], [4.859, 9.461, 10.321], [1.696, 8.168, 9.744], [8.083, 7.85, 10.119], [9.516, 7.57, 12.371], [4.967, 3.49, 6.041], [1.839, 7.519, 5.946], [2.244, 8.443, 13.59], [8.409, 1.913, 5.918], [7.998, 6.759, 7.793], [3.024, 1.074, 8.279], [6.227, 5.315, 22.143], [7.339, 3.565, 21.852], [0.012, 0.304, 19.055], [10.06, 0.063, 21.655], [8.583, 10.041, 19.047], [7.669, 1.816, 23.666], [10.113, 4.704, 17.462], [4.86, 1.812, 23.618], [10.059, 3.558, 21.651], [3.563, 0.062, 23.241], [7.172, 7.936, 17.774], [2.09, 0.062, 21.849], [7.34, 0.067, 21.853], [6.598, 10.426, 19.241], [0.975, 1.812, 22.132], [6.002, 5.515, 20.056], [0.977, 8.812, 22.134], [2.418, 8.813, 23.664], [2.418, 1.815, 23.658], [8.815, 3.562, 23.239], [0.977, 5.311, 22.133], [9.301, 4.034, 19.305], [9.329, 1.586, 14.256], [5.223, 4.516, 17.618], [6.228, 8.816, 22.141], [5.716, 6.803, 15.167], [6.886, 5.924, 18.203], [7.441, 3.868, 18.757], [4.811, 0.065, 21.658], [4.152, 7.255, 19.743], [0.163, 6.984, 19.274], [8.814, 0.065, 23.241], [7.671, 5.313, 23.669], [2.165, 3.584, 19.371], [10.112, 1.813, 23.611], [4.861, 5.314, 23.617], [2.089, 7.062, 21.851], [6.224, 1.816, 22.142], [5.929, 8.737, 20.065], [6.924, 0.108, 17.162], [3.563, 7.061, 23.243], [3.561, 3.562, 23.242], [3.199, 0.333, 19.658], [10.058, 7.061, 21.651], [4.861, 8.812, 23.614], [4.718, 0.166, 18.291], [2.418, 5.312, 23.663], [2.135, 6.887, 18.38], [6.308, 1.773, 20.024], [8.817, 7.063, 23.242], [7.671, 8.819, 23.668], [1.407, 1.674, 20.097], [5.403, 3.611, 19.437], [3.763, 2.379, 19.437], [4.81, 7.063, 21.658], [10.113, 5.31, 23.608], [4.81, 3.563, 21.659], [2.09, 3.564, 21.846], [10.113, 8.808, 23.61], [9.976, 2.277, 18.636], [4.91, 7.004, 17.897], [3.528, 5.068, 19.577], [3.21, 8.888, 20.044], [4.197, 7.675, 14.253], [8.776, 6.079, 19.274], [7.339, 7.066, 21.858], [8.54, 9.307, 17.013], [3.408, 5.583, 17.266], [10.236, 10.365, 17.021], [0.477, 8.832, 19.884], [7.964, 5.744, 16.457], [0.72, 5.073, 19.987], [7.825, 6.806, 13.928], [7.624, 8.706, 15.382], [6.935, 1.918, 13.814], [1.801, 8.713, 16.644], [0.183, 2.538, 16.183], [2.923, 6.616, 15.627], [6.119, 8.071, 16.306], [4.007, 6.246, 12.909], [5.211, 0.266, 16.54], [10.115, 5.954, 15.002], [5.025, 1.468, 15.35], [3.069, 4.223, 11.93], [1.916, 0.078, 18.22], [1.126, 6.203, 13.161], [4.712, 9.135, 15.931], [3.595, 2.184, 13.556], [2.253, 3.891, 17.432]]}, "structure_after_r2SCAN": {"cell_angstrom": [10.5, 10.5, 29.0], "elements": "Si O Si Si Si O O O O Si O O Si O O O O O Si O O Si O O Si Si O Si O Si O O O O Si O O Si O Si O O O Si Si O Si Si Si O Si O O O Si O O O O O O O O Si O O O O O Si O O Hf O Hf O O O O O O Hf O O O Hf Hf O Hf O O Hf Hf Hf O O Hf O Hf O O Hf Hf Hf O Hf O O O Hf O O Hf Hf Hf O O O O O O Hf O O Hf O O O O O O O O O O Hf O O Hf Hf O O O O Sr O Sr Sr Sr O Al O Al O O O O Sr O Sr O", "tags": "00001001110001000001110011011001110110111000011011000011100110111100100022121212221221212222211121112112212222112212212112211122222111111211111111111111111111111", "positions_angstrom": [[8.664, 9.329, 6.325], [10.185, 8.838, 6.264], [7.684, 6.596, 6.178], [7.259, 2.282, 8.604], [9.531, 8.254, 10.896], [2.057, 10.131, 6.246], [5.978, 1.662, 7.81], [5.449, 4.154, 12.979], [5.368, 8.92, 12.699], [1.746, 1.732, 9.048], [9.453, 3.037, 5.331], [3.985, 9.291, 7.721], [4.941, 5.082, 6.351], [0.265, 1.073, 9.092], [10.035, 4.465, 7.58], [1.264, 8.725, 8.31], [8.048, 9.364, 7.845], [1.68, 3.224, 8.378], [7.469, 8.053, 8.645], [3.483, 10.66, 12.289], [3.233, 7.613, 9.574], [2.056, 9.893, 12.388], [6.226, 5.941, 5.835], [8.746, 0.332, 5.715], [5.265, 4.49, 9.34], [4.593, 5.128, 12.073], [8.416, 2.32, 7.489], [9.556, 0.925, 10.236], [3.923, 3.623, 9.584], [5.539, 1.998, 6.265], [4.389, 0.881, 5.994], [10.04, 7.657, 16.86], [0.39, 7.448, 10.266], [8.074, 1.412, 9.728], [3.386, 0.126, 7.036], [2.123, 2.186, 10.586], [1.199, 4.746, 10.117], [2.026, 5.938, 6.199], [9.572, 9.87, 10.665], [5.015, 10.176, 11.742], [6.671, 3.662, 9.228], [6.88, 1.986, 5.342], [7.811, 8.13, 5.577], [4.512, 8.522, 9.023], [0.859, 4.606, 8.494], [9.916, 1.89, 11.489], [0.06, 1.798, 13.015], [1.22, 8.806, 6.688], [2.543, 3.762, 10.44], [5.339, 5.459, 10.635], [9.922, 4.499, 5.952], [8.8, 5.603, 5.556], [1.813, 5.718, 7.8], [5.887, 7.891, 8.504], [9.613, 6.14, 16.193], [1.126, 2.92, 13.486], [5.846, 1.004, 11.918], [4.932, 5.23, 7.955], [3.539, 5.602, 5.733], [1.818, 9.445, 10.843], [0.931, 0.372, 12.987], [0.9, 5.006, 5.435], [4.87, 9.585, 10.203], [1.721, 8.251, 9.753], [8.133, 7.871, 10.102], [9.542, 7.721, 12.377], [4.967, 3.49, 6.041], [1.839, 7.519, 5.946], [2.225, 8.666, 13.432], [8.409, 1.913, 5.918], [7.998, 6.759, 7.793], [3.024, 1.074, 8.279], [6.238, 5.637, 21.734], [7.349, 3.887, 21.443], [0.018, 0.586, 18.642], [10.071, 0.385, 21.246], [8.595, 10.327, 18.631], [7.68, 2.138, 23.257], [10.137, 4.968, 17.205], [4.871, 2.135, 23.209], [10.07, 3.88, 21.241], [3.573, 0.384, 22.832], [7.224, 8.206, 17.447], [2.101, 0.384, 21.44], [7.351, 0.389, 21.444], [6.632, 10.733, 18.872], [0.986, 2.134, 21.722], [6.009, 5.824, 19.668], [0.988, 9.134, 21.725], [2.429, 9.135, 23.255], [2.428, 2.137, 23.248], [8.826, 3.884, 22.83], [0.988, 5.633, 21.724], [9.3, 4.301, 19.022], [9.345, 1.818, 14.069], [5.263, 4.802, 17.223], [6.238, 9.139, 21.732], [5.649, 6.987, 14.944], [6.94, 6.208, 17.863], [7.463, 4.161, 18.398], [4.822, 0.387, 21.249], [4.153, 7.592, 19.342], [0.196, 7.274, 18.874], [8.825, 0.387, 22.832], [7.682, 5.636, 23.259], [2.193, 3.896, 18.986], [10.123, 2.135, 23.202], [4.872, 5.636, 23.208], [2.1, 7.384, 21.441], [6.235, 2.138, 21.733], [5.934, 9.05, 19.666], [6.922, 0.376, 16.769], [3.574, 7.384, 22.833], [3.571, 3.884, 22.832], [3.202, 0.651, 19.275], [10.068, 7.383, 21.242], [4.872, 9.134, 23.205], [4.742, 0.442, 17.95], [2.429, 5.634, 23.254], [2.181, 7.201, 17.998], [6.334, 2.083, 19.624], [8.828, 7.385, 22.833], [7.682, 9.141, 23.259], [1.419, 1.995, 19.688], [5.424, 3.909, 19.035], [3.785, 2.689, 19.016], [4.82, 7.385, 21.249], [10.124, 5.633, 23.198], [4.82, 3.885, 21.25], [2.101, 3.886, 21.437], [10.124, 9.13, 23.201], [9.92, 2.547, 18.302], [4.95, 7.32, 17.509], [3.554, 5.374, 19.152], [3.204, 9.209, 19.676], [4.199, 7.909, 13.995], [8.804, 6.356, 18.924], [7.35, 7.388, 21.449], [8.528, 9.572, 16.608], [3.458, 5.855, 16.892], [10.254, 10.595, 16.635], [0.488, 9.133, 19.468], [7.999, 5.992, 16.113], [0.763, 5.388, 19.61], [7.754, 6.904, 13.715], [7.547, 8.904, 15.044], [6.938, 2.138, 13.653], [1.774, 9.01, 16.243], [0.196, 2.925, 15.882], [2.864, 6.812, 15.254], [6.068, 8.293, 16.052], [3.985, 6.493, 12.628], [5.196, 0.494, 16.219], [10.155, 5.954, 14.706], [4.988, 1.704, 15.062], [3.085, 4.368, 11.839], [1.943, 0.396, 17.813], [1.192, 6.316, 12.991], [4.674, 9.372, 15.623], [3.569, 2.364, 13.347], [2.28, 4.188, 17.045]]}, "run_times": ["melt and quench of 2 cells with the learned potential PET-MAD, 64 runs (161 atoms): 2,512 to 5,317 s each on 4 vCPUs (AMD EPYC, Intel Xeon).", "r²SCAN relaxation, 128 runs (161 atoms): 124 to 1,238 s each on 16 vCPUs (AMD EPYC, Intel Xeon).", "HSE06 single point, 4 runs (161 atoms): 548 to 778 s each on 16 vCPUs (AMD EPYC, Intel Xeon)."]}